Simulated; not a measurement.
{"formula": "Mo2N", "space_group": "I4_1/amd", "property": "the elastic constants, and the bulk, shear and Young's moduli", "method": {"name": "small strains, starting from the crystal as relaxed in RPBE", "program": "our DFT code", "run_in": "RPBE", "as_run": ["Our DFT code strained the relaxed crystal, in RPBE."], "in_general": "The cell is strained slightly along each independent direction, its atoms are relaxed, and the elastic constants are read from the stresses, in the ground state's own method and magnetic order. The moduli are Hill's means for a dense polycrystal at 0 K. They say how a perfect crystal gives at first, and nothing of when it yields or breaks. Our DFT code, VASP or ABINIT gives the forces and stresses, and our own scripts fit the constants to them. Outside our DFT code they also relax the atoms, and they correct VASP's stress for its cutoff."}, "notes": ["Our DFT code strained the relaxed crystal, in RPBE."], "caution": "Some of these results are doubtful; see the notes after them.", "structure": {"origin_choice": 2, "cell": {"a": 4.271, "c": 8.071}, "sites": [["Mo", "8e", 0, 0.25, 0.1355], ["N", "4a", 0, 0.75, 0.125]], "relaxed_in": "RPBE", "starting_structure": "a measured one from the Crystallography Open Database"}, "values": {"bulk_modulus_in_GPa": null, "shear_modulus_in_GPa": null, "Young's_modulus_in_GPa": null}, "notes_on_the_results": {"notes": ["Stiffness: no reliable result. Two cells with opposite strains lie on average 2.57 meV per atom lower than they would if their stress were linear in the strain, so the stresses give no reliable elastic constants. That happens where a strain of that size tips the atoms towards another arrangement.", "A linear fit to the stresses all the same gives, in GPa, C₁₁ = 530, C₁₂ = 128, C₁₃ = 209, C₃₃ = 363, C₄₄ = 47.3, C₆₆ = 144 (atoms relaxed under strains of about 2%, x along a and y in the plane of a and b). Hill's mean of those gives a bulk modulus of 278 GPa and a shear modulus of 91.4 GPa. These numbers may be far off, and don't count as results."]}, "run_times": {"this_calculation": ["Our DFT code, RPBE relaxation in a fixed cell for the elastic constants, 5 runs (6 atoms, 16×16×16 k-mesh): from 5 s (3 steps) to 76 s (13 steps) on 16 vCPUs (AMD EPYC), summing to 2.6 min.", "Our DFT code, RPBE single point for the elastic constants (6 atoms, 16×16×16 k-mesh): 5 s on 4 vCPUs (AMD EPYC).", "Together these used 42 vCPU-minutes."]}}